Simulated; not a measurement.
{"formula": "Tl3Ca2USe6", "space_group": "C2/m", "property": "phonon spectrum", "method": {"name": "harmonic phonons by finite displacements in r²SCAN+rVV10", "program": "The DFT code for the forces and phonopy 4.13 for the interpolation, with our own scripts for the force constants and sums", "known_error": "In our tests of r²SCAN on magnetic insulators, mostly with a U, the highest optical frequency at Γ, without any longitudinal shift, was typically 1% from the measured one and at worst 35% (17 crystals), and the entropy, which lacks the spins' part, up to 22% too low (4)."}, "notes": ["The force constants are from frozen waves at 8 distinct wavevectors, on a superlattice that is at least 14 Å across.", "Its magnetic state has less symmetry than its space group, as has any distortion that comes with it, which can split modes, and where it makes two kinds of one named point, the softer is listed.", "The sums over the modes are given whether or not the crystal survives to each temperature, and leave out anharmonicity, thermal expansion and the spins' part.", "An instability between the calculated wavevectors could be missed, as could a weak one to a uniform strain.", "The Debye temperature is that of a Debye spectrum with the same mean frequency, and can lie far from the usual one, which rests on the sound waves.", "The dispersion's lines are in the reciprocal axes of the conventional cell, and run from Γ up to the wave that doubles the primitive cell. A point with * is interpolated, which is least sure for the lowest branches, and can make a real mode imaginary. The moments make some equivalent directions unlike. Each line is only one of those, and its indices don't say which. Without the LO–TO splitting, its longitudinal modes may be too low at ζ = 0, and any interpolated point is less sure.", "Wavevectors q are in the reciprocal axes of the conventional cell. After ≡ comes the shortest equivalent one.", "The vibrations are calculated without spin–orbit coupling, which can shift them with such heavy atoms.", "The remaining notes are on the crystal's structure and ground state.", "A partly filled 5f shell has several states in r²SCAN, and a calculation can end in one that is up to 0.1 eV per atom above the lowest, with another gap and another ranking of the magnetic orders.", "The ground state's moments on uranium are the spins alone, without the orbital moments that spin–orbit coupling brings. The real moments on uranium, and their order, may be quite different, or they may vanish.", "r²SCAN puts the filled 5f levels of uranium too high and the empty ones too low, so the real gap may be much wider than r²SCAN's.", "r²SCAN+rVV10 can choose the wrong magnetic order, or give one to a crystal that really has none."], "caution": "Some of these results are doubtful; see the notes after them.", "values": {"has_imaginary_modes": false, "highest_frequency_cm-1": 226, "optical_frequencies_at_gamma_cm-1": [36, 37, 44, 45, 46, 46, 47, 47, 66, 75, 87, 105, 105, 107, 109, 110, 110, 114, 114, 127, 138, 144, 147, 161, 170, 173, 176, 186, 189, 193, 201, 204, 204], "frequencies_at_zone_boundary_cm-1": {"q = (1, 0, 0) ≡ (0, 1, 0)": [28, 33, 36, 36, 39, 39, 43, 45, 47, 56, 68, 71, 75, 81, 83, 91, 99, 108, 113, 114, 116, 116, 132, 135, 148, 151, 161, 176, 179, 179, 181, 183, 194, 202, 212, 222], "q = (0, 0, 1/2)": [32, 33, 36, 38, 40, 40, 44, 45, 46, 47, 66, 66, 75, 86, 102, 103, 107, 109, 110, 111, 112, 113, 126, 139, 144, 149, 164, 170, 172, 176, 187, 190, 195, 200, 205, 226], "q = (1/2, 1/2, 0)": [32, 33, 35, 38, 38, 41, 43, 46, 52, 58, 66, 72, 74, 83, 87, 92, 96, 105, 106, 113, 117, 119, 131, 132, 142, 149, 169, 171, 180, 180, 183, 187, 189, 202, 216, 223], "q = (1, 0, 1/2) ≡ (0, 1, 1/2)": [34, 34, 36, 37, 38, 41, 43, 44, 53, 57, 66, 69, 75, 81, 87, 90, 96, 104, 107, 112, 117, 121, 130, 134, 140, 152, 166, 177, 177, 179, 180, 188, 198, 199, 214, 218], "q = (1/2, 1/2, 1/2)": [34, 34, 34, 37, 38, 38, 42, 44, 46, 57, 66, 70, 74, 82, 83, 88, 98, 109, 110, 112, 114, 121, 134, 136, 149, 154, 165, 170, 179, 179, 182, 189, 190, 201, 210, 219]}, "dispersion_cm-1": {"(ζ, 0, 0)": {"ζ = 0": [0, 0, 0, 36, 37, 44, 45, 46, 46, 47, 47, 66, 75, 87, 105, 105, 107, 109, 109, 110, 114, 114, 127, 138, 144, 147, 161, 170, 173, 176, 186, 189, 193, 201, 204, 204], "ζ = 1/2*": [33, 35, 35, 38, 39, 40, 44, 44, 49, 59, 67, 69, 78, 79, 84, 94, 99, 105, 106, 113, 114, 119, 131, 133, 143, 154, 169, 170, 174, 179, 182, 186, 192, 205, 214, 224], "ζ = 1": [28, 33, 36, 36, 39, 39, 43, 45, 47, 56, 68, 71, 75, 81, 83, 91, 99, 108, 113, 114, 116, 116, 132, 135, 148, 151, 161, 176, 179, 179, 181, 183, 194, 202, 212, 222]}, "(0, ζ, 0)": {"ζ = 0": [0, 0, 0, 36, 37, 44, 45, 46, 46, 47, 47, 66, 75, 87, 105, 105, 107, 109, 109, 110, 114, 114, 127, 138, 144, 147, 161, 170, 173, 176, 186, 189, 193, 201, 204, 204], "ζ = 1/2*": [16, 26, 35, 36, 38, 41, 41, 45, 46, 51, 60, 66, 75, 83, 93, 94, 104, 107, 111, 112, 115, 118, 131, 136, 147, 149, 163, 169, 177, 180, 187, 191, 192, 198, 209, 211], "ζ = 1": [28, 33, 36, 36, 39, 39, 43, 45, 47, 56, 68, 71, 75, 81, 83, 91, 99, 108, 113, 114, 116, 116, 132, 135, 148, 151, 161, 176, 179, 179, 181, 183, 194, 202, 212, 222]}, "(0, 0, ζ)": {"ζ = 0": [0, 0, 0, 36, 37, 44, 45, 46, 46, 47, 47, 66, 75, 87, 105, 105, 107, 109, 109, 110, 114, 114, 127, 138, 144, 147, 161, 170, 173, 176, 186, 189, 193, 201, 204, 204], "ζ = 1/4*": [21, 21, 36, 37, 39, 44, 44, 45, 45, 47, 47, 72, 75, 87, 103, 104, 108, 108, 110, 111, 113, 113, 126, 138, 143, 149, 163, 170, 172, 177, 184, 189, 195, 200, 205, 217], "ζ = 1/2": [32, 33, 36, 38, 40, 40, 44, 45, 46, 47, 66, 66, 75, 86, 102, 103, 107, 109, 110, 111, 112, 113, 126, 139, 144, 149, 164, 170, 172, 176, 187, 190, 195, 200, 205, 226]}}, "density_of_states": {"bin_width_cm-1": 20, "percent_of_modes": [0, 14, 14, 8, 9, 15, 6, 6, 10, 10, 7, 1]}, "mean_frequency_cm-1": 111, "mean_frequency_by_element_cm-1": {"Tl": 43, "Ca": 175, "U": 113, "Se": 123}, "debye_temperature_of_the_mean_frequency_K": 212, "widest_gap_cm-1": 6, "branch_groups": [{"branches": 26, "range_cm-1": [0, 155], "kinetic_energy_percent": {"Se": 54, "Tl": 35}}, {"branches": 10, "range_cm-1": [161, 226], "kinetic_energy_percent": {"Ca": 49, "Se": 39, "U": 12}}], "zero_point_energy_meV_per_atom": 20.6, "vibrational_free_energy_meV_per_atom": {"50 K": 19, "100 K": 11, "200 K": -19, "298 K": -61, "600 K": -232, "1000 K": -520}, "vibrational_entropy_J_per_K_mol_atoms": {"50 K": 9.3, "100 K": 20.6, "200 K": 35.8, "298 K": 45.3, "600 K": 62.5, "1000 K": 75.2}, "isochoric_heat_capacity_J_per_K_mol_atoms": {"50 K": 12.6, "100 K": 19.7, "200 K": 23.4, "298 K": 24.2, "600 K": 24.8, "1000 K": 24.9}, "isochoric_specific_heat_at_298_K_J_per_g_K": 0.207, "mean_on_site_force_constant_N_per_m": {"Tl": 26, "Ca": 77, "U": 230, "Se": 78}, "rms_displacement_along_one_axis_at_298_K_Å": {"Tl": 0.155, "Ca": 0.113, "U": 0.089, "Se": 0.11}, "rms_displacement_along_one_axis_at_0_K_Å": {"Tl": 0.045, "Ca": 0.053, "U": 0.03, "Se": 0.045}, "rms_displacement_by_axis_at_298_K_Å": {"Tl": {"a": 0.155, "b": 0.151, "c": 0.157}, "Ca": {"a": 0.101, "b": 0.101, "c": 0.128}, "U": {"a": 0.085, "b": 0.083, "c": 0.096}, "Se": {"a": 0.107, "b": 0.107, "c": 0.114}}}, "structure": {"cell": {"a": 7.263, "b": 12.533, "c": 7.982, "beta": 107.42}, "sites": [["Tl", "2a", 0, 0, 0], ["Tl", "4g", 0, 0.3295, 0], ["Ca", "4h", 0, 0.1659, 0.5], ["U", "2d", 0, 0.5, 0.5], ["Se", "4i", 0.2587, 0, 0.7132], ["Se", "8j", 0.2251, 0.3437, 0.7057]], "relaxed_in": "r²SCAN+rVV10", "starting_structure": "a calculated one from the Alexandria database"}, "ground_state": {"method": "r²SCAN+rVV10", "program": "dft", "energy_above_hull_meV_per_atom": 0, "magnetic_order": "antiferromagnetic"}, "notes_on_the_results": {"notes": ["No Born charges could be had, so the LO–TO splitting is left out near Γ, and the top of each band of modes may be too low. So may the highest frequency, and any gap between the bands may be too wide or not be real.", "The zone's boundary is listed only where a wave doubles the cell. The softest mode there has 72% of its kinetic energy on Tl, 15% on Se and 11% on U. Tl moves furthest.", "The forces are those of its calculated antiferromagnetic order at 0 K."]}, "run_times": {"this_property": ["r²SCAN+rVV10 single point, 178 runs (spin-polarised): from 5.0 min (24 atoms, 48 k-points) to 78 min (48 atoms, 24 k-points) on 16 vCPUs, summing to 64 h.", "PBEsol+U single point, 2 runs (24 atoms, 18 k-points, spin-polarised): 53 to 60 s each on 16 vCPUs (Intel Xeon).", "PBEsol+U single point, 2 runs (24 atoms, 12 k-points, spin-polarised, light settings): 20 to 27 s each on 4 vCPUs (AMD EPYC).", "PBEsol+U search for the lowest filling of the orbitals, 2 runs (24 atoms, 4 k-points, spin-polarised, light settings): 14 to 36 s each on 4 vCPUs.", "PBEsol+U relaxation, 3 runs (24 atoms, spin-polarised): from 5.9 min (32 k-points, 7 steps) to 44 min (160 k-points, 2 steps) on 16 vCPUs (Intel Xeon), summing to 73 min.", "PBEsol+U single point with band energies, 2 runs (24 atoms, 160 k-points, spin-polarised): 4.8 min (bands at 30 k-points) and 5.7 min (bands at 229 k-points) on 16 vCPUs.", "phonopy, phonon spectrum and thermal properties from given force constants (12 atoms): 2 s on 4 vCPUs (AMD EPYC).", "phonopy, phonon density of states from given force constants (12 atoms): 1 s on 4 vCPUs (AMD EPYC).", "phonopy, phonon dispersion from given force constants (12 atoms): 2 s on 4 vCPUs (AMD EPYC).", "Together these used 1052 vCPU-hours."]}}